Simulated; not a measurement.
{"formula": "Ba3NiSn2O9", "space_group": "P-3m1", "property": "phonon spectrum", "method": {"name": "harmonic phonons by finite displacements in r²SCAN+U", "program": "The DFT code for the forces and phonopy 4.13 for the interpolation, with our own scripts for the force constants and sums", "known_error": "In our tests on crystals that r²SCAN makes magnetic metals, the highest optical frequency at Γ, without any longitudinal shift, was typically 4% from the measured one and at worst 19% (12 crystals), but it gave a stable ferromagnet (hcp Co) a large imaginary mode in two programs."}, "notes": ["The force constants are from frozen waves at 4 distinct wavevectors, on a superlattice that is at least 11 Å across.", "The electrons are smeared by 0.15 eV, which weakens any anomaly that comes from the Fermi surface.", "The sums over the modes are given whether or not the crystal survives to each temperature, and leave out anharmonicity, thermal expansion, the electrons' part and the spins' part.", "The forces are those of its calculated ferrimagnetic order at 0 K.", "The k-points can move a metal's low modes far: in our tests a denser mesh raised one by half in one metal, and made a large imaginary one real in another.", "The spectrum is that of this magnetic state, and weak moments that the real metal lacks could hide an instability.", "An instability that the Fermi surface causes between the calculated wavevectors could be missed, as could a weak one to a uniform strain.", "The Debye temperature is that of a Debye spectrum with the same mean frequency, and can lie far from the usual one, which rests on the sound waves.", "The dispersion's lines are in the reciprocal axes of the conventional cell, and run from Γ up to the wave that doubles the primitive cell. A point with * is interpolated, which is least sure for the lowest branches, and can make a real mode imaginary.", "The values leave out spin–orbit coupling.", "The remaining notes are on the crystal's structure and ground state.", "r²SCAN+U can choose the wrong magnetic order, or give one to a crystal that really has none."], "caution": "Some of these results are doubtful; see the notes after them.", "structure": {"cell": {"a": 5.756, "c": 7.06}, "sites": [["Ba", "1a", 0, 0, 0], ["Ba", "2d", "1/3", "2/3", 0.3411], ["Ni", "1b", 0, 0, 0.5], ["Sn", "2d", "1/3", "2/3", 0.8296], ["O", "3e", 0.5, 0, 0], ["O", "6i", 0.1632, 0.8368, 0.6621]], "relaxed_in": "r²SCAN+U (U = 2.4 eV on Ni)", "starting_structure": "a calculated one from the Alexandria database"}, "values": {"has_imaginary_modes": false, "highest_frequency_cm-1": 730, "optical_frequencies_at_gamma_cm-1": [105, 111, 111, 116, 116, 118, 146, 146, 148, 155, 165, 165, 171, 174, 174, 219, 219, 220, 228, 228, 228, 236, 238, 238, 282, 291, 291, 305, 305, 322, 322, 345, 358, 417, 417, 432, 432, 551, 564, 597, 597, 730], "frequencies_at_zone_boundary_cm-1": {"A": [61, 61, 80, 80, 94, 112, 123, 125, 125, 131, 131, 133, 135, 156, 156, 171, 171, 184, 210, 219, 228, 228, 232, 232, 256, 256, 262, 276, 276, 292, 292, 301, 322, 324, 324, 332, 371, 371, 475, 475, 485, 590, 590, 594, 728], "M": [87, 87, 90, 101, 105, 105, 112, 113, 119, 146, 158, 160, 168, 177, 185, 187, 189, 211, 212, 217, 228, 229, 234, 246, 252, 268, 270, 273, 282, 286, 288, 289, 295, 295, 344, 368, 377, 400, 448, 464, 507, 555, 592, 669, 702], "L": [91, 94, 101, 104, 105, 105, 107, 118, 126, 142, 144, 162, 170, 177, 185, 186, 192, 200, 215, 216, 216, 229, 247, 250, 256, 257, 257, 269, 282, 284, 285, 296, 302, 333, 347, 363, 366, 412, 427, 455, 520, 550, 594, 666, 705]}, "dispersion_cm-1": {"(ζ, 0, 0)": {"ζ = 0": [0, 0, 0, 105, 111, 111, 116, 116, 118, 146, 146, 148, 155, 165, 165, 171, 174, 174, 219, 219, 220, 228, 228, 228, 236, 238, 238, 282, 291, 291, 305, 305, 322, 322, 345, 358, 417, 417, 432, 432, 551, 564, 597, 597, 730], "ζ = 1/4*": [51, 54, 85, 98, 110, 111, 113, 115, 117, 145, 146, 154, 157, 169, 180, 185, 189, 201, 206, 212, 222, 229, 234, 236, 243, 253, 257, 277, 286, 294, 297, 302, 305, 314, 351, 366, 387, 397, 439, 453, 533, 549, 594, 636, 721], "ζ = 1/2": [87, 87, 90, 101, 105, 105, 112, 113, 119, 146, 158, 160, 168, 177, 185, 187, 189, 211, 212, 217, 228, 229, 234, 246, 252, 268, 270, 273, 282, 286, 288, 289, 295, 295, 344, 368, 377, 400, 448, 464, 507, 555, 592, 669, 702]}, "(ζ, ζ, 0)": {"ζ = 0": [0, 0, 0, 105, 111, 111, 116, 116, 118, 146, 146, 148, 155, 165, 165, 171, 174, 174, 219, 219, 220, 228, 228, 228, 236, 238, 238, 282, 291, 291, 305, 305, 322, 322, 345, 358, 417, 417, 432, 432, 551, 564, 597, 597, 730], "ζ = 1/3*": [89, 92, 99, 99, 100, 100, 109, 117, 117, 156, 156, 161, 173, 181, 181, 193, 204, 204, 213, 217, 217, 240, 240, 249, 255, 270, 270, 272, 272, 275, 284, 294, 294, 305, 357, 357, 405, 413, 413, 430, 542, 542, 592, 687, 687], "ζ = 1/2": [87, 87, 90, 101, 105, 105, 112, 113, 119, 146, 158, 160, 168, 177, 185, 187, 189, 211, 212, 217, 228, 229, 234, 246, 252, 268, 270, 273, 282, 286, 288, 289, 295, 295, 344, 368, 377, 400, 448, 464, 507, 555, 592, 669, 702]}, "(0, 0, ζ)": {"ζ = 0": [0, 0, 0, 105, 111, 111, 116, 116, 118, 146, 146, 148, 155, 165, 165, 171, 174, 174, 219, 219, 220, 228, 228, 228, 236, 238, 238, 282, 291, 291, 305, 305, 322, 322, 345, 358, 417, 417, 432, 432, 551, 564, 597, 597, 730], "ζ = 1/4*": [36, 36, 61, 97, 97, 104, 123, 123, 123, 140, 144, 144, 145, 150, 150, 177, 177, 190, 201, 224, 224, 230, 230, 231, 244, 244, 247, 289, 289, 289, 294, 294, 324, 324, 332, 350, 387, 387, 460, 460, 509, 588, 594, 594, 729], "ζ = 1/2": [61, 61, 80, 80, 94, 112, 123, 125, 125, 131, 131, 133, 135, 156, 156, 171, 171, 184, 210, 219, 228, 228, 232, 232, 256, 256, 262, 276, 276, 292, 292, 301, 322, 324, 324, 332, 371, 371, 475, 475, 485, 590, 590, 594, 728]}}, "density_of_states": {"bin_width_cm-1": 40, "percent_of_modes": [0, 2, 16, 9, 11, 12, 12, 12, 4, 4, 3, 3, 0, 4, 3, 1, 1, 2, 1]}, "mean_frequency_cm-1": 267, "mean_frequency_by_element_cm-1": {"Ba": 112, "Ni": 249, "Sn": 199, "O": 336}, "debye_temperature_of_the_mean_frequency_K": 513, "widest_gap_cm-1": 10, "branch_groups": [{"branches": 40, "range_cm-1": [0, 475], "kinetic_energy_percent": {"O": 56, "Ba": 22, "Sn": 15}}, {"branches": 5, "range_cm-1": [485, 730], "kinetic_energy_percent": {"O": 96}}], "zero_point_energy_meV_per_atom": 49.7, "vibrational_free_energy_meV_per_atom": {"50 K": 50, "100 K": 47, "200 K": 35, "298 K": 14, "600 K": -90, "1000 K": -286}, "vibrational_entropy_J_per_K_mol_atoms": {"50 K": 1.6, "100 K": 6.5, "200 K": 16.7, "298 K": 24.6, "600 K": 40.6, "1000 K": 53.0}, "isochoric_heat_capacity_J_per_K_mol_atoms": {"50 K": 3.9, "100 K": 10.8, "200 K": 18.3, "298 K": 21.3, "600 K": 23.9, "1000 K": 24.5}, "isochoric_specific_heat_at_298_K_J_per_g_K": 0.374, "mean_on_site_force_constant_N_per_m": {"Ba": 110, "Ni": 231, "Sn": 335, "O": 128}, "rms_displacement_along_one_axis_at_298_K_Å": {"Ba": 0.073, "Ni": 0.058, "Sn": 0.055, "O": 0.091}, "rms_displacement_along_one_axis_at_0_K_Å": {"Ba": 0.034, "Ni": 0.036, "Sn": 0.029, "O": 0.062}, "rms_displacement_by_axis_at_298_K_Å": {"Ba": {"c": 0.073, "perpendicular to c": 0.073}, "Ni": {"c": 0.058, "perpendicular to c": 0.057}, "Sn": {"c": 0.055, "perpendicular to c": 0.055}, "O": {"c": 0.09, "perpendicular to c": 0.091}}}, "ground_state": {"method": "r²SCAN+U", "program": "dft", "energy_above_hull_meV_per_atom": 117, "magnetic_order": "ferrimagnetic"}, "notes_on_the_results": {"notes": ["The zone's boundary is listed only where a wave doubles the cell. The softest mode there has 54% of its kinetic energy on Ba, 31% on Sn and 15% on O, and moves the atoms mostly perpendicular to c.", "It's calculated as a metal, without LO–TO splitting, so if the real crystal has a gap, the top of each band of modes may be too low.", "The remaining notes are on the crystal's structure and ground state.", "The ground state's Fermi level lies about 0.9 eV below a gap of about 1.1 eV, with 2 holes between them for every 15 atoms.", "The crystal comes out as a metal with its U, which suits insulators: a U favours moments, and an order of charges or orbitals that would open a gap can be missed."]}, "run_times": {"this_property": ["r²SCAN+U single point, 53 runs (spin-polarised): from 14 s (15 atoms, 288 k-points) to 4.9 min (30 atoms, 144 k-points) on 16 vCPUs, summing to 96 min.", "phonopy, phonon spectrum and thermal properties from given force constants (15 atoms): 2 s on 4 vCPUs (AMD EPYC).", "phonopy, phonon density of states from given force constants (15 atoms): 2 s on 4 vCPUs (AMD EPYC).", "phonopy, phonon dispersion from given force constants (15 atoms): 2 s on 4 vCPUs (AMD EPYC).", "Together these used 26 vCPU-hours."]}}